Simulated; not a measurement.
{"subject": "A step of wet etching: the Si–Si bond of Si(OH)₃–SiH₂CH₃, attacked in water by F⁻, with 3 further water molecules", "context": "The cluster is a free molecule that stands for one site of carbon-doped silicon, with no lattice to hold it. The etchant is met in ammonium fluoride and buffered HF. Clusters and etchants are crossed systematically, so this needn't be a workable etch, and one step's rate isn't a film's etch rate.", "cluster_smiles": "C[SiH2:2][Si:1](O)(O)O", "etchant_smiles": "[F-:3]", "numbered_atoms": "1 is the centre, 2 leaves it, and 3 or an atom like it attacks. Protons on N, O, S and halogens are free to move, so the names are of the starting forms.", "total_charge": -1, "method": {"search": "A learned potential (OrbMol-v2), with a correction for the solvent that we fitted to DFT, searched at random for the complexes, intermediates and saddles, with protons passing directly or by way of the other molecules. It kept only paths on which the named etchant breaks the named bond, though a water may bind the centre too, and which leave the cluster's other bonds whole. So an attack by another of the molecules, on another bond or on a capping group may be faster. Most of that search ran on a quicker network that we taught to copy the potential, which then refined the lowest. All structures are closed shells, so no path by way of radicals, or of the solid's own electrons and holes, was searched.", "structures_and_vibrations": "B3LYP-D4 in PySCF, in a C-PCM continuum of water with SMD's radii (but at least 2 Å for metals), then converged the lowest candidates, followed each saddle downhill to both its ends by relaxations in short steps, and gave the vibrations, by differences of its forces. Its basis is def2-SVP on H to F, and def2-TZVP on heavier atoms without the main groups' f functions, with diffuse functions on N, chalcogens and halogens. Every structure, vibration and energy here is from DFT or beyond. ", "energies": "Final energies are single points by PySCF, in the def2-TZVPD basis with density fitting, in SMD's continuum of water at 25 °C, with SMD18's radii for Br and I and at least 2 Å for each metal. Elements past Kr have def2's scalar-relativistic core potentials, and there is no other relativity, no spin–orbit coupling and no counterpoise correction. The second continuum is C-PCM, with 1.2 times the van der Waals radii (1.32 Å for H, and at least 2.4 Å for metals) and no surface tensions. The values in a vacuum are on the same structures. There most ions with two or more negative charges don't bind their last electrons, which only the basis holds in. CCSD(T) is a composite estimate of its basis limit in a vacuum, with ωB97M-V's solvation energy added: Hartree–Fock in quadruple zeta, MP2's correlation extrapolated from triple and quadruple zeta (both by PySCF), and Psi4's DLPNO-CCSD(T) less its local MP2 in triple zeta, with its normal cut-offs, but for a tight one on pairs and looser ones on triples. The bases are jun-cc-pV(n+d)Z for H, B to F and Al to Cl, cc-pwCVnZ for the d block, and aug-cc-pwCVnZ less its highest diffuse shell for the heavier p block, with core potentials from Cu on. The d block's outer cores and the heavier p block's d shells are correlated, and other cores are frozen. On 14 small reactions of ours, the local approximation was 0.014 eV (0.6% of their mean size) from canonical CCSD(T) on average, and at most 0.04 eV (3%), and bound every complex a little too weakly.", "charges_and_bond_orders": "Charges, Wiberg's bond orders (both in intrinsic atomic orbitals) and frontier levels are ωB97M-V's in SMD. Atoms are numbered by their lines in that point's own structure, and angles are in degrees.", "free_energies": "A free energy adds to each method's energy the zero-point and thermal terms of a rigid rotor and harmonic oscillator, with Grimme's free-rotor entropy for soft modes, at 1 mol/L. Each state is the lowest arrangement that was found for it, with no symmetry number or entropy of conformers, so values are for one bond. Changes of conformer and of hydrogen bonds, the moves of protons away from an intermediate's centre or within the reactants' and products' complexes, and a metal's uptake of water are all taken to be fast.", "barriers_and_rates": "The barrier is the largest rise in free energy along the path, from the separate reactants, their complex, or any intermediate that is reached before that rise's top. B3LYP-D4, with estimated thermal terms, judges which minima off the path are so reached. But where such a minimum seemed deep enough to raise the barrier, and its way in lay within about 30 kJ/mol of that top, ωB97M-V at 25 °C settles it for all methods. Every method's barrier is along the path that is lowest by ωB97M-V, which needn't be its own lowest. Rates are Eyring's, with no tunnelling or recrossing. The continuum is that of pure water at 25 °C at every temperature, which is a rough stand-in for a hot or concentrated bath, and its own entropy is counted in the energy. Bringing molecules together costs a gas's entropy here, so a barrier from the separate reactants probably grows too fast with temperature, by roughly 15 kJ/mol in 100 K, and these rates give no reliable activation energy."}, "known_errors": "These calculations missed their check against measurements, in every method. On 31 measured rates of molecules in water, ωB97M-V's barriers are 13 kJ/mol (17%) off on average, which is over a hundredfold in rate. It orders 49 of 53 clearly different pairs of molecules' rates rightly, but its differences are about as far off as the measured ones are large. Against 19 etch rates of Si, Ge and their compounds, each taken as one site's barrier, it's 27 kJ/mol (30%) off, and orders only 16 of 21 clear pairs rightly, so it doesn't predict selectivities. Its 22 activation energies are 30 kJ/mol (51%) too low on average. No molecule tested an oxidation, fluoride's attack on Si, or any bond of Si or Ge but Si–O, and nothing tested HfO₂, ZrO₂, a low-k film or any III–V compound but AlN. For Si–Si and Si–H bonds, ωB97M-V's barriers are 4 kJ/mol (5%) off on average against five etch rates of silicon, in baths with no oxidant. In our own tests, three new searches in place of the one, with an earlier and less thorough way of following them up, moved 102 barriers by 4 kJ/mol (6%) on average, 13 of them by over 10, and by at most 26. Converging and vibrating the structures again in a triple-zeta basis on every atom moved 21 smaller cases' barriers by 1.2 kJ/mol (1.4%) on average, and by at most 4. The forces leave out the grid's response. Adding it, on a finer grid, moved 34 structures' free energies by 0.3 kJ/mol on average (0.4% of a typical barrier), and by at most 3.", "separate_reactants": {"about": "The zero of every level is the cluster alone at 1 mol/L, and the etchant together with its waters at 1 mol/L, each in the continuum.", "cluster": {"centre": "Si3", "centre's_charge": 1.54, "centre's_neighbours": [{"atoms": "Si3–Si2", "group": "SiH₂(C), which leaves", "length_ang": 2.34, "bond_order": 0.89, "charge": 0.54}, {"atoms": "Si3–O4", "group": "OH", "length_ang": 1.653, "bond_order": 0.73, "charge": -0.92, "hydrogen_bonds_accepted": 0, "angle_from_the_leaving_atom": 113}, {"atoms": "Si3–O5", "group": "OH", "length_ang": 1.651, "bond_order": 0.76, "charge": -0.91, "hydrogen_bonds_accepted": 0, "angle_from_the_leaving_atom": 107}, {"atoms": "Si3–O6", "group": "OH", "length_ang": 1.653, "bond_order": 0.73, "charge": -0.92, "hydrogen_bonds_accepted": 0, "angle_from_the_leaving_atom": 114}], "highest_filled_eV": -9.829, "lowest_empty_eV": 0.743}, "etchant_with_its_waters": {"molecules": "F⁻ + 3 H₂O", "highest_filled_eV": -11.043, "imaginary_modes_counted_as_real_per_cm": ["44i"]}}, "mechanism": "associative: the centre takes a new group, and the bond breaks afterwards", "lowest_path_found": [{"point": "the reactants' complex", "molecules": "Si₂CH₈O₃ + F⁻ + 3 H₂O", "free_energy_at_25_C_kJ_per_mol": {"ωB97M-V": 16.8, "PBE0-D3(BJ)": 12.1, "r²SCAN-D4": 7.8, "LC-ωPBE-D3(BJ)": 20.7, "CCSD(T)": 19.4, "ωB97M-V in C-PCM": 8.1}, "energy_without_thermal_terms_by_ωB97M-V_kJ_per_mol": -57.9, "centre": "Si3", "centre's_charge": 1.5, "centre's_neighbours": [{"atoms": "Si3–Si2", "group": "SiH₂(C), which leaves", "length_ang": 2.339, "bond_order": 0.9, "charge": 0.55}, {"atoms": "Si3–O4", "group": "OH", "length_ang": 1.654, "bond_order": 0.73, "charge": -0.96, "hydrogen_bonds_accepted": 0, "angle_from_the_leaving_atom": 111}, {"atoms": "Si3–O5", "group": "OH", "length_ang": 1.651, "bond_order": 0.76, "charge": -0.94, "hydrogen_bonds_accepted": 0, "angle_from_the_leaving_atom": 109}, {"atoms": "Si3–O6", "group": "OH", "length_ang": 1.646, "bond_order": 0.78, "charge": -0.96, "hydrogen_bonds_accepted": 0, "angle_from_the_leaving_atom": 108}]}, {"point": "saddle 1", "what": "Between the two ends of its descents, Si3–F7 forms.", "unstable_mode_per_cm": "111i", "that_mode_mostly_changes": ["Si3–F7"], "free_energy_at_25_C_kJ_per_mol": {"ωB97M-V": 39.9, "PBE0-D3(BJ)": 46.2, "r²SCAN-D4": 39.6, "LC-ωPBE-D3(BJ)": 48.4, "CCSD(T)": 46.0, "ωB97M-V in C-PCM": 40.1}, "energy_without_thermal_terms_by_ωB97M-V_kJ_per_mol": -35.6, "centre": "Si3", "centre's_charge": 1.53, "centre's_neighbours": [{"atoms": "Si3–Si2", "group": "SiH₂(C), which leaves", "length_ang": 2.337, "bond_order": 0.87, "charge": 0.5}, {"atoms": "Si3–O4", "group": "OH", "length_ang": 1.691, "bond_order": 0.66, "charge": -0.89, "hydrogen_bonds_accepted": 1, "angle_from_the_leaving_atom": 115}, {"atoms": "Si3–O5", "group": "OH", "length_ang": 1.671, "bond_order": 0.72, "charge": -0.92, "hydrogen_bonds_accepted": 0, "angle_from_the_leaving_atom": 121}, {"atoms": "Si3–O6", "group": "OH", "length_ang": 1.693, "bond_order": 0.66, "charge": -0.97, "hydrogen_bonds_accepted": 0, "angle_from_the_leaving_atom": 104}, {"atoms": "Si3–F7", "group": "F", "length_ang": 2.129, "bond_order": 0.24, "charge": -0.7, "hydrogen_bonds_accepted": 1, "angle_from_the_leaving_atom": 80}]}, {"point": "intermediate 1", "what": "an adduct", "molecules": "Si₂CH₈O₃F⁻ + 3 H₂O", "free_energy_at_25_C_kJ_per_mol": {"ωB97M-V": 34.0, "PBE0-D3(BJ)": 39.5, "r²SCAN-D4": 31.4, "LC-ωPBE-D3(BJ)": 44.3, "CCSD(T)": 36.5, "ωB97M-V in C-PCM": 26.6}, "energy_without_thermal_terms_by_ωB97M-V_kJ_per_mol": -47.9, "centre": "Si3", "centre's_charge": 1.54, "centre's_neighbours": [{"atoms": "Si3–Si2", "group": "SiH₂(C), which leaves", "length_ang": 2.352, "bond_order": 0.86, "charge": 0.5}, {"atoms": "Si3–O4", "group": "OH", "length_ang": 1.764, "bond_order": 0.55, "charge": -0.91, "hydrogen_bonds_accepted": 1, "angle_from_the_leaving_atom": 96}, {"atoms": "Si3–O5", "group": "OH", "length_ang": 1.702, "bond_order": 0.66, "charge": -0.89, "hydrogen_bonds_accepted": 1, "angle_from_the_leaving_atom": 120}, {"atoms": "Si3–O6", "group": "OH", "length_ang": 1.698, "bond_order": 0.67, "charge": -0.88, "hydrogen_bonds_accepted": 1, "angle_from_the_leaving_atom": 122}, {"atoms": "Si3–F7", "group": "F", "length_ang": 1.803, "bond_order": 0.42, "charge": -0.68, "hydrogen_bonds_accepted": 0, "angle_from_the_leaving_atom": 86}]}, {"point": "saddle 2", "what": "Between the two ends of its descents, Si3–Si2 breaks.", "unstable_mode_per_cm": "158i", "that_mode_mostly_changes": ["Si2–Si3"], "free_energy_at_25_C_kJ_per_mol": {"ωB97M-V": 73.9, "PBE0-D3(BJ)": 78.0, "r²SCAN-D4": 72.6, "LC-ωPBE-D3(BJ)": 99.3, "CCSD(T)": 80.1, "ωB97M-V in C-PCM": 64.6}, "energy_without_thermal_terms_by_ωB97M-V_kJ_per_mol": 1.5, "centre": "Si3", "centre's_charge": 1.9, "centre's_neighbours": [{"atoms": "Si3–Si2", "group": "SiH₂(C), which leaves", "length_ang": 3.185, "bond_order": 0.24, "charge": 0.01}, {"atoms": "Si3–O4", "group": "OH", "length_ang": 1.648, "bond_order": 0.74, "charge": -0.92, "hydrogen_bonds_accepted": 0, "angle_from_the_leaving_atom": 81}, {"atoms": "Si3–O5", "group": "OH", "length_ang": 1.637, "bond_order": 0.74, "charge": -0.91, "hydrogen_bonds_accepted": 1, "angle_from_the_leaving_atom": 84}, {"atoms": "Si3–O6", "group": "OH", "length_ang": 1.65, "bond_order": 0.73, "charge": -0.91, "hydrogen_bonds_accepted": 0, "angle_from_the_leaving_atom": 81}, {"atoms": "Si3–F7", "group": "F", "length_ang": 1.639, "bond_order": 0.56, "charge": -0.62, "hydrogen_bonds_accepted": 0, "angle_from_the_leaving_atom": 177}]}, {"point": "intermediate 2", "what": "an intermediate with the bond broken and a new group on the centre", "molecules": "SiH₃O₃F + SiCH₅⁻ + 3 H₂O", "free_energy_at_25_C_kJ_per_mol": {"ωB97M-V": 49.2, "PBE0-D3(BJ)": 48.1, "r²SCAN-D4": 38.1, "LC-ωPBE-D3(BJ)": 72.3, "CCSD(T)": 53.0, "ωB97M-V in C-PCM": 39.6}, "energy_without_thermal_terms_by_ωB97M-V_kJ_per_mol": -18.3, "centre": "Si3", "centre's_charge": 1.98, "centre's_neighbours": [{"atoms": "Si3–Si2", "group": "SiH₂(C), which leaves", "length_ang": 4.175, "bond_order": 0, "charge": 0.04}, {"atoms": "Si3–O4", "group": "OH", "length_ang": 1.621, "bond_order": 0.79, "charge": -0.94, "hydrogen_bonds_accepted": 0, "angle_from_the_leaving_atom": 88}, {"atoms": "Si3–O5", "group": "OH", "length_ang": 1.621, "bond_order": 0.79, "charge": -0.94, "hydrogen_bonds_accepted": 0, "angle_from_the_leaving_atom": 93}, {"atoms": "Si3–O6", "group": "OH", "length_ang": 1.629, "bond_order": 0.76, "charge": -0.92, "hydrogen_bonds_accepted": 1, "angle_from_the_leaving_atom": 44}, {"atoms": "Si3–F7", "group": "F", "length_ang": 1.618, "bond_order": 0.61, "charge": -0.59, "hydrogen_bonds_accepted": 0, "angle_from_the_leaving_atom": 149}]}, {"point": "saddle 3", "what": "Between the two ends of its descents, H18 moves from O6 to Si2.", "unstable_mode_per_cm": "638i", "that_mode_mostly_changes": ["Si2–H18", "O6–H18"], "free_energy_at_25_C_kJ_per_mol": {"ωB97M-V": 46.3, "PBE0-D3(BJ)": 44.4, "r²SCAN-D4": 31.2, "LC-ωPBE-D3(BJ)": 67.5, "CCSD(T)": 51.1, "ωB97M-V in C-PCM": 37.9}, "energy_without_thermal_terms_by_ωB97M-V_kJ_per_mol": -13.0, "note": "By ωB97M-V, with the thermal terms, it lies under a neighbouring minimum, and so is no barrier from that side.", "centre": "Si3", "centre's_charge": 1.97, "centre's_neighbours": [{"atoms": "Si3–Si2", "group": "SiH₂(C), which leaves", "length_ang": 4.101, "bond_order": 0, "charge": 0.14}, {"atoms": "Si3–O4", "group": "OH", "length_ang": 1.627, "bond_order": 0.77, "charge": -0.95, "hydrogen_bonds_accepted": 0, "angle_from_the_leaving_atom": 87}, {"atoms": "Si3–O5", "group": "OH", "length_ang": 1.628, "bond_order": 0.77, "charge": -0.95, "hydrogen_bonds_accepted": 0, "angle_from_the_leaving_atom": 96}, {"atoms": "Si3–O6", "group": "OH", "length_ang": 1.616, "bond_order": 0.81, "charge": -0.97, "hydrogen_bonds_accepted": 1, "angle_from_the_leaving_atom": 42}, {"atoms": "Si3–F7", "group": "F", "length_ang": 1.623, "bond_order": 0.6, "charge": -0.6, "hydrogen_bonds_accepted": 0, "angle_from_the_leaving_atom": 148}], "other_changing_bonds": [{"atoms": "Si2–H18", "length_ang": 1.975, "bond_order": 0.41}, {"atoms": "O6–H18", "length_ang": 1.138, "bond_order": 0.49}]}, {"point": "the products' complex", "molecules": "SiH₂O₃F⁻ + SiCH₆ + 3 H₂O", "free_energy_at_25_C_kJ_per_mol": {"ωB97M-V": -89.8, "PBE0-D3(BJ)": -72.5, "r²SCAN-D4": -90.3, "LC-ωPBE-D3(BJ)": -71.3, "CCSD(T)": -87.2, "ωB97M-V in C-PCM": -91.0}, "energy_without_thermal_terms_by_ωB97M-V_kJ_per_mol": -152.6, "centre": "Si3", "centre's_charge": 1.92, "centre's_neighbours": [{"atoms": "Si3–Si2", "group": "SiH₃(C), which leaves", "length_ang": 4.407, "bond_order": 0, "charge": 0.8}, {"atoms": "Si3–O4", "group": "OH", "length_ang": 1.657, "bond_order": 0.7, "charge": -0.93, "hydrogen_bonds_accepted": 0}, {"atoms": "Si3–O5", "group": "O", "length_ang": 1.575, "bond_order": 0.99, "charge": -1.09, "hydrogen_bonds_accepted": 2}, {"atoms": "Si3–O6", "group": "OH", "length_ang": 1.637, "bond_order": 0.75, "charge": -0.95, "hydrogen_bonds_accepted": 0}, {"atoms": "Si3–F7", "group": "F", "length_ang": 1.637, "bond_order": 0.58, "charge": -0.61, "hydrogen_bonds_accepted": 0}]}], "barrier": {"at_25_C_kJ_per_mol": {"ωB97M-V": 73.9, "PBE0-D3(BJ)": 78.0, "r²SCAN-D4": 72.6, "LC-ωPBE-D3(BJ)": 99.3, "CCSD(T)": 80.1, "ωB97M-V in C-PCM": 64.6}, "range_over_the_methods_kJ_per_mol": 34.7, "that_range_as_percent_of_ωB97M-V's_barrier": 47, "by_ωB97M-V_it_runs": "from the separate reactants to saddle 2", "its_parts_by_ωB97M-V_kJ_per_mol": {"energy_in_a_vacuum": -98.9, "the_continuum": 100.5, "zero_point_energy": 12.1, "thermal_enthalpy": -4.7, "minus_T_times_entropy": 64.9}, "the_same_rise_by_the_structures'_B3LYP-D4_kJ_per_mol": 101.9}, "rates": [{"celsius": 25, "barrier_by_ωB97M-V_kJ_per_mol": 73.9, "log10_of_the_rate_per_second_with_1_mol_per_L_of_etchant": {"ωB97M-V": -0.1, "PBE0-D3(BJ)": -0.9, "r²SCAN-D4": 0.1, "LC-ωPBE-D3(BJ)": -4.6, "CCSD(T)": -1.2, "ωB97M-V in C-PCM": 1.5}, "log10_of_the_dilute_rate_constant_from_the_separate_reactants_by_ωB97M-V_L_per_mol_s": -0.1}, {"celsius": 80, "barrier_by_ωB97M-V_kJ_per_mol": 85.5, "log10_of_the_rate_per_second_with_1_mol_per_L_of_etchant": {"ωB97M-V": 0.2, "PBE0-D3(BJ)": -0.4, "r²SCAN-D4": 0.4, "LC-ωPBE-D3(BJ)": -3.5, "CCSD(T)": -0.7, "ωB97M-V in C-PCM": 1.6}}], "another_path": {"mechanism": "associative: the centre takes a new group, and the bond breaks afterwards", "points": ["the reactants' complex", "saddle 1", "intermediate 1", {"point": "saddle 4", "what": "Between the two ends of its descents, Si3–Si2 breaks and H17 moves from O5 to Si2.", "unstable_mode_per_cm": "90i", "that_mode_mostly_changes": ["Si2–H17", "Si2–Si3"], "free_energy_at_25_C_kJ_per_mol": {"ωB97M-V": 73.9, "PBE0-D3(BJ)": 80.5, "r²SCAN-D4": 74.6, "LC-ωPBE-D3(BJ)": 101.7, "CCSD(T)": 76.3, "ωB97M-V in C-PCM": 66.9}, "energy_without_thermal_terms_by_ωB97M-V_kJ_per_mol": 10.3, "centre": "Si3", "centre's_charge": 1.95, "centre's_neighbours": [{"atoms": "Si3–Si2", "group": "SiH₂(C), which leaves", "length_ang": 3.421, "bond_order": 0.13, "charge": -0.03}, {"atoms": "Si3–O4", "group": "OH", "length_ang": 1.631, "bond_order": 0.77, "charge": -0.9, "hydrogen_bonds_accepted": 0, "angle_from_the_leaving_atom": 82}, {"atoms": "Si3–O5", "group": "OH", "length_ang": 1.638, "bond_order": 0.74, "charge": -0.91, "hydrogen_bonds_accepted": 1, "angle_from_the_leaving_atom": 73}, {"atoms": "Si3–O6", "group": "OH", "length_ang": 1.641, "bond_order": 0.73, "charge": -0.89, "hydrogen_bonds_accepted": 1, "angle_from_the_leaving_atom": 80}, {"atoms": "Si3–F7", "group": "F", "length_ang": 1.619, "bond_order": 0.6, "charge": -0.58, "hydrogen_bonds_accepted": 1, "angle_from_the_leaving_atom": 176}], "other_changing_bonds": [{"atoms": "Si2–H17", "length_ang": 2.479, "bond_order": 0.12}]}, "the products' complex"], "barrier_at_25_C_kJ_per_mol": {"ωB97M-V": 73.9, "PBE0-D3(BJ)": 80.5, "r²SCAN-D4": 74.6, "LC-ωPBE-D3(BJ)": 101.7, "CCSD(T)": 76.3, "ωB97M-V in C-PCM": 66.9}}, "net_reaction": {"about": "That bond's reaction with the neutral reagent, between separate molecules in the continuum with no explicit water, each at 1 mol/L but for water, which is pure. Against eight measured equilibria, ωB97M-V's net reactions are 28 kJ/mol (109%) too favourable for the four in which HF replaces a borate's OH, and 6 (47%) off on average for the rest. Against the NBS tables (Wagman et al., J. Phys. Chem. Ref. Data 11, Suppl. 2, 1982), ωB97M-V in SMD hydrates a lone HF 14 kJ/mol (43%) too weakly, and a water 4 kJ/mol (16%) too strongly, which by itself makes the side with HF too high.", "smiles": "C[SiH2][Si](O)(O)O + F >> C[SiH3] + O[Si](O)(O)F", "free_energy_at_25_C_kJ_per_mol": {"ωB97M-V": -167.3, "PBE0-D3(BJ)": -146.3, "r²SCAN-D4": -164.8, "LC-ωPBE-D3(BJ)": -151.9, "CCSD(T)": -164.8, "ωB97M-V in C-PCM": -169.3}, "energy_without_thermal_terms_by_ωB97M-V_kJ_per_mol": -157.2}, "starts_in_the_search": 8085, "series": ["Si(OH)₃ bound to a substituted Si, in which what changes is the group that leaves", "Si(OH)₃–SiH₂CH₃ with each etchant"], "structures_ang": {"the separate cluster": ["C 0.314 -1.525 1.645", "Si -0.844 -0.258 0.890", "Si 0.134 0.733 -0.991", "O 1.573 1.481 -0.668", "O -0.979 1.790 -1.598", "O 0.635 -0.350 -2.135", "H 0.540 -2.321 0.917", "H 1.263 -1.050 1.941", "H -0.136 -1.988 2.538", "H -2.131 -0.890 0.486", "H -1.168 0.814 1.872", "H 1.580 2.187 -0.004", "H -0.757 2.326 -2.376", "H -0.025 -0.948 -2.517"], "the reactants' complex": ["C 2.988 0.530 -2.020", "Si 3.046 0.336 -0.152", "Si 0.901 -0.052 0.693", "O 0.243 -1.431 0.059", "O 0.991 -0.281 2.326", "O -0.041 1.241 0.306", "F -2.404 1.081 1.274", "O -1.553 -0.268 3.314", "O -3.515 -0.310 -0.586", "O -1.413 -1.176 -2.064", "H 3.995 0.686 -2.439", "H 2.360 1.393 -2.295", "H 2.554 -0.370 -2.485", "H 3.934 -0.806 0.215", "H 3.641 1.553 0.472", "H -0.314 -1.339 -0.759", "H 0.111 -0.340 2.785", "H -0.985 1.230 0.655", "H -1.962 -1.146 3.291", "H -1.962 0.232 2.550", "H -3.121 0.254 0.143", "H -4.151 0.263 -1.039", "H -2.212 -0.820 -1.592", "H -1.128 -0.460 -2.653"], "saddle 1": ["C 1.429 1.446 0.443", "Si 1.296 -0.431 0.415", "Si -0.900 -1.155 0.073", "O -1.994 0.052 -0.383", "O -1.529 -2.444 0.931", "O -0.842 -1.989 -1.399", "F -1.113 -0.174 1.951", "O -1.148 1.624 -2.478", "O 0.239 -0.045 4.180", "O 0.400 -0.448 -3.410", "H 0.811 1.865 1.251", "H 2.471 1.772 0.595", "H 1.075 1.867 -0.512", "H 1.836 -0.988 1.691", "H 2.209 -0.942 -0.655", "H -2.186 0.626 0.376", "H -1.681 -2.193 1.854", "H -0.388 -1.509 -2.126", "H -0.618 2.337 -2.091", "H -1.487 1.112 -1.703", "H -0.257 -0.106 3.320", "H 1.133 -0.347 3.962", "H 1.322 -0.302 -3.149", "H -0.077 0.373 -3.135"], "intermediate 1": ["C 1.602 -1.651 -2.648", "Si 1.979 -1.787 -0.807", "Si 0.529 -0.585 0.602", "O -0.368 0.228 -0.682", "O -0.888 -1.323 1.190", "O 0.943 0.942 1.218", "F 1.430 -1.324 1.977", "O -2.834 0.517 2.048", "O -1.109 2.746 1.717", "O -1.503 2.638 -1.047", "H 1.673 -0.602 -2.978", "H 0.578 -2.001 -2.857", "H 2.300 -2.252 -3.253", "H 1.981 -3.235 -0.430", "H 3.386 -1.328 -0.577", "H -0.779 -0.385 -1.306", "H -0.709 -1.901 1.947", "H 1.513 0.870 1.997", "H -2.312 1.348 1.996", "H -2.201 -0.165 1.730", "H -0.338 2.138 1.624", "H -1.358 2.903 0.779", "H -1.098 1.734 -0.934", "H -2.421 2.471 -1.306"], "saddle 2": ["C -2.162 0.328 -0.189", "Si -1.520 -1.118 0.917", "Si 1.101 -2.040 -0.641", "O 1.060 -3.233 0.495", "O 1.677 -0.569 -0.213", "O 0.038 -2.054 -1.902", "F 2.394 -2.583 -1.491", "O 1.155 1.635 -1.818", "O 0.581 3.113 0.435", "O 1.067 0.871 1.944", "H -1.343 1.041 -0.385", "H -3.007 0.892 0.241", "H -2.486 -0.062 -1.170", "H -1.345 -0.403 2.261", "H -2.819 -1.840 1.264", "H 0.275 -3.077 1.056", "H 1.402 -0.111 0.631", "H 0.868 1.728 1.490", "H 1.354 0.802 -1.331", "H 0.333 1.450 -2.296", "H 0.788 2.674 -0.428", "H 1.247 3.809 0.533", "H -0.864 -1.794 -1.660", "H 0.204 0.543 2.258"], "intermediate 2": ["C 2.227 -0.094 -0.750", "Si 1.554 -1.507 0.376", "Si -1.855 0.848 0.892", "O -0.959 2.120 0.439", "O -1.816 0.704 2.506", "O -1.491 -0.533 0.107", "F -3.391 1.160 0.494", "O -0.245 2.255 -2.135", "O -0.421 -1.483 3.163", "O -1.235 -0.248 -2.664", "H 2.140 0.876 -0.232", "H 1.616 -0.023 -1.666", "H 3.279 -0.221 -1.057", "H 2.652 -1.620 1.428", "H 1.909 -2.753 -0.427", "H -0.691 2.207 -0.520", "H -1.320 -0.083 2.866", "H -0.565 -0.950 0.328", "H -0.543 1.360 -2.437", "H 0.723 2.218 -2.173", "H 0.083 -1.561 2.306", "H 0.262 -1.345 3.838", "H -0.557 -0.869 -2.971", "H -1.355 -0.459 -1.710"], "saddle 3": ["C 2.318 -0.034 -0.749", "Si 1.479 -1.446 0.241", "Si -1.866 0.835 0.891", "O -0.985 2.125 0.438", "O -1.831 0.724 2.514", "O -1.478 -0.537 0.131", "F -3.411 1.162 0.514", "O -0.236 2.200 -2.148", "O -0.422 -1.484 3.177", "O -1.271 -0.298 -2.611", "H 2.228 0.920 -0.201", "H 1.805 0.100 -1.716", "H 3.388 -0.206 -0.955", "H 2.436 -1.670 1.402", "H 1.799 -2.686 -0.575", "H -0.703 2.192 -0.516", "H -1.337 -0.057 2.879", "H -0.431 -0.947 0.307", "H -0.544 1.302 -2.429", "H 0.732 2.148 -2.178", "H 0.049 -1.567 2.314", "H 0.284 -1.348 3.828", "H -0.622 -0.951 -2.913", "H -1.382 -0.477 -1.645"], "the products' complex": ["C -2.040 0.231 -1.013", "Si -1.365 1.952 -0.749", "Si 1.715 -1.194 -0.567", "O 1.347 -0.570 -2.057", "O 1.664 -0.157 0.617", "O 0.815 -2.553 -0.414", "F 3.227 -1.789 -0.760", "O 2.567 2.309 0.247", "O -0.191 -0.195 2.451", "O -1.190 -2.493 1.418", "H -3.020 0.123 -0.520", "H -1.361 -0.523 -0.591", "H -2.166 0.022 -2.087", "H -0.067 2.146 -1.449", "H -2.312 2.977 -1.267", "H 1.503 0.378 -2.175", "H 2.219 1.378 0.378", "H 0.070 -2.555 0.242", "H 1.962 2.703 -0.398", "H -1.150 2.228 0.697", "H 0.529 -0.141 1.741", "H -0.755 0.577 2.298", "H -1.083 -3.196 2.076", "H -0.916 -1.657 1.882"], "saddle 4": ["C -1.754 -2.263 2.933", "Si -1.880 -0.564 2.018", "Si 0.785 -0.581 -0.127", "O 0.947 -2.092 0.464", "O -0.545 -0.286 -1.037", "O 1.226 0.631 0.888", "F 1.988 -0.538 -1.210", "O -0.180 2.056 -2.646", "O 1.231 3.219 -0.497", "O 2.195 0.989 -3.675", "H -2.051 -3.083 2.256", "H -2.377 -2.338 3.841", "H -0.709 -2.458 3.233", "H -3.391 -0.370 1.941", "H -1.620 0.412 3.166", "H 0.279 -2.386 1.102", "H -1.290 -0.266 -0.371", "H 2.111 0.419 -4.455", "H -0.461 1.273 -2.130", "H 0.612 1.734 -3.132", "H 1.327 2.422 0.057", "H 0.716 2.895 -1.271", "H 0.564 0.803 1.581", "H 2.278 0.373 -2.927"]}, "run_times": ["search by a learned potential (OrbMol-v2) plus a model of solvation (24 atoms): 612 s on 32 vCPUs (AMD EPYC).", "convergence of saddles, with the descents to their ends, by B3LYP-D4 in C-PCM water, in PySCF, 4 runs (24 atoms): 603 to 1,164 s each on 8 vCPUs (AMD EPYC).", "relaxation of the lowest candidates by B3LYP-D4 in C-PCM water, in PySCF, 5 runs (24 atoms): 38 to 465 s each on 8 vCPUs (AMD EPYC, Intel Xeon).", "vibrations by B3LYP-D4 in C-PCM water, in PySCF, 8 runs (24 atoms): 425 to 789 s each on 16 vCPUs (AMD EPYC, Intel Xeon).", "search by a learned potential (OrbMol-v2) plus a model of solvation, 2 runs (10 to 14 atoms): 65 to 170 s each on 16 vCPUs (AMD EPYC, Intel Xeon).", "relaxation of the lowest candidates by B3LYP-D4 in C-PCM water, in PySCF, 5 runs (2 to 14 atoms): 12 to 173 s each on 4 vCPUs (AMD EPYC, Intel Xeon).", "vibrations by B3LYP-D4 in C-PCM water, in PySCF, 5 runs (2 to 14 atoms): 7 to 298 s each on 4 vCPUs (AMD EPYC, Intel Xeon).", "search by a learned potential (OrbMol-v2) plus a model of solvation, 3 runs (2 to 8 atoms): 11 to 142 s each on 4 vCPUs (AMD EPYC, Intel Xeon).", "def2-TZVPD single points in PySCF, in four functionals in SMD water, and in ωB97M-V also in C-PCM and a vacuum, 13 runs (2 to 24 atoms): 11 to 1,105 s each on 4 vCPUs (AMD EPYC, Intel Xeon)."]}